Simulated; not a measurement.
{"material": "amorphous SiO₂/largely crystalline HfO₂ with an oxide layer of 75% Sc and 25% Sm", "family": "dipole layers between amorphous silica and largely crystalline hafnia", "design": {"dopant": "Sm", "codopant": "Sc", "share": 75}, "added_cations_1e14_per_cm2": {"Sc": 5.44, "Sm": 1.81}, "method": "Learned potentials made this structure. NEP89 quenched the two films, and PET-MAD relaxed them, and then, with every mass set to 25 u, melted the middle of the stack at 5000 K, held it at 3200 K for 4.5 ps, cooled it to 1400 K in 9 ps and then to 100 K, and relaxed it. r²SCAN in our DFT code at 500 eV (PAW, Γ point, dipole correction) then relaxed it for up to 12 steps, towards 0.12 eV/Å. Atoms tagged 0 stayed where the potentials put them, and those tagged 2 moved as one body. The undoped stacks' and crystalline oxides' values were calculated beforehand in our DFT code, with the same PAW files. A threshold shift is the vacuum step of a blank, which is the same stack with a layer of HfO₂, less this stack's. The learned potential is poor for open 4f shells, so it melted Y in place of Sm, and only the DFT relaxation tells the two apart. There Sm is trivalent, with its 4f electrons held in the core, so their levels are left out of the gap.", "check_against_measurements": "This method missed its check: for six elements, differences between mean shifts were 0.32 V off, where 0.25 was allowed and predicting no change gives 0.44. That supports a large change's direction, and not its size. The other quantities are unchecked. Measured with Sc alone, in other stacks: −0.05 V for a whole film of its oxide, with fixed charge taken out (Adachi et al., ECS Transactions 11(4), 157, 2007). No measured shift was compared for Sm.", "limits": "There is no silicon channel, gate metal or fixed charge, and the layer was put at the interface by hand. The potentials have no explicit long-range electrostatics. PET-MAD's energies favour large dipoles more than r²SCAN's do, so it probably exaggerates differences between layers. The slab's free faces can set its gap. The melt's height is fixed by an assumed volume for each oxide, which the added thickness mostly repeats.", "note": "This is one small glass. Its step scatters from glass to glass by 0.6 to 1.2 V, depending on the layer, so only the mean of many is a prediction. A state's shares are as our DFT code divides it among the atoms, and another division would give other shares.", "caution": "Some of these results are doubtful; see the notes after them.", "zero_of_the_shifts": "The blank only adds HfO₂ to HfO₂, which should shift nothing, yet its vacuum step lies 0.26 ± 0.05 V from that of the stack with no layer, for an unknown cause. So the zero of these shifts is unsure by about that much, and those from the blank were mostly more negative than the measured ones. This layer's mean shift is negative from the blank and positive from the stack with no layer, so the calculation doesn't show which way it moves a threshold.", "threshold_shift_of_all_cells_V": {"mean": -0.193, "standard_error": 0.064, "cells": 128, "mean_from_the_stack_with_no_layer": 0.072}, "r2SCAN": {"vacuum_step_hafnia_less_silica_eV": -1.991, "slab_gap_eV": 4.064, "highest_filled_state_shares": {"O": 0.96, "Si": 0.04, "Hf": 0.0, "Sm": 0.0, "Sc": 0.0}, "lowest_empty_state_shares": {"O": 0.41, "Si": 0.0, "Hf": 0.54, "Sm": 0.0, "Sc": 0.04}, "threshold_shift_V": 0.301, "largest_force_left_eV_per_angstrom": 0.111, "dopants": {"Sc": {"effective_coordination_number": 4.4, "oxygen_bond_angstrom": 2.048, "share_of_its_oxygens_on_Si": 0.29, "share_of_its_oxygens_on_Hf": 0.71}, "Sm": {"effective_coordination_number": 6.68, "oxygen_bond_angstrom": 2.386, "share_of_its_oxygens_on_Si": 0.14, "share_of_its_oxygens_on_Hf": 0.86}}, "Si_O_Si_bridges": 44, "oxygens_on_one_Si": 8, "O_O_bonds": 0}, "structure_from_the_learned_potentials": {"cell_angstrom": [10.5, 10.5, 29.0], "elements": "O O O O O O O O O Si O O Si Si O Si Si Si O O O O O O O Si O O O O O Si O O O O O O O O O O Si Si Si O Si O O O Si O O O Si Si O O Si Si Si O Si O Si Si O O Si O Si Si O Hf O O O O O O O Hf Hf O O O Hf Hf O Hf O O O Hf Hf O Hf O O O Hf O O O O O O Hf O O O O Hf O O Hf O Hf Hf O O O O Hf O Hf O O O O O Hf O Hf Hf O Hf Hf O Hf O Hf O O O O O O O Sm Sm Sc Sc Sc Sc O O O Sc O O O O Sc", "tags": "10010001001010111010110111011000110111100011001000000010111011111011000022212112122111212112221111111212121121222111112212211211122222122122212211111111111111111111", "positions_angstrom": [[2.15, 2.09, 10.503], [7.977, 2.748, 6.958], [0.426, 9.484, 7.54], [10.09, 7.888, 14.545], [2.584, 2.646, 5.83], [4.185, 0.449, 6.292], [9.515, 9.741, 5.354], [1.681, 5.848, 10.015], [2.039, 4.202, 7.857], [7.746, 1.691, 8.153], [0.109, 9.975, 12.201], [6.371, 1.012, 7.697], [2.523, 0.847, 9.542], [0.568, 9.525, 5.914], [3.362, 6.245, 11.725], [5.301, 5.062, 9.774], [1.698, 6.503, 11.583], [9.56, 9.828, 8.328], [6.455, 10.235, 10.339], [1.297, 8.131, 5.416], [8.45, 6.389, 10.091], [4.085, 0.499, 9.774], [8.597, 4.931, 5.716], [8.596, 8.4, 12.209], [7.487, 2.115, 9.702], [2.253, 1.993, 12.149], [0.085, 3.268, 6.328], [8.423, 10.028, 14.454], [5.748, 6.264, 10.792], [8.351, 9.051, 7.573], [9.152, 0.88, 8.158], [5.559, 10.349, 6.95], [0.953, 2.684, 12.771], [1.972, 8.161, 12.079], [2.138, 6.81, 7.592], [1.725, 10.025, 10.107], [9.47, 9.378, 9.882], [6.057, 1.869, 11.958], [2.462, 0.378, 12.473], [9.245, 4.48, 8.3], [2.243, 1.184, 7.983], [7.773, 6.522, 7.668], [8.977, 6.704, 11.559], [4.679, 7.152, 11.655], [9.147, 3.828, 6.792], [1.614, 5.299, 5.534], [5.074, 3.172, 12.156], [8.038, 7.598, 5.331], [1.598, 0.23, 5.581], [6.657, 4.666, 8.927], [1.607, 3.85, 6.338], [4.051, 5.562, 8.85], [10.165, 6.702, 6.696], [6.602, 9.758, 5.81], [7.028, 1.14, 10.922], [1.216, 6.734, 6.257], [5.264, 7.332, 13.188], [5.656, 9.243, 16.177], [5.043, 9.697, 9.762], [2.69, 1.112, 6.413], [8.685, 8.542, 13.985], [1.585, 3.215, 15.55], [9.245, 9.798, 11.416], [4.525, 8.535, 10.766], [1.639, 9.698, 11.722], [8.066, 5.465, 8.848], [4.882, 3.779, 10.658], [8.367, 0.604, 11.672], [8.619, 6.443, 6.295], [5.19, 9.317, 8.181], [2.451, 5.576, 8.605], [8.099, 9.102, 5.961], [5.64, 3.887, 21.852], [4.171, 7.388, 23.239], [2.875, 2.14, 23.614], [4.187, 1.934, 19.175], [5.317, 9.137, 23.665], [7.045, 5.657, 19.948], [9.094, 4.578, 14.806], [8.17, 3.889, 21.662], [3.615, 2.7, 12.688], [6.757, 5.637, 22.143], [1.506, 2.14, 22.139], [1.826, 2.212, 20.037], [9.643, 5.626, 19.816], [1.81, 7.44, 18.116], [1.508, 9.139, 22.137], [1.594, 7.085, 14.677], [0.068, 2.137, 23.666], [2.817, 0.413, 19.548], [9.279, 2.016, 16.014], [2.876, 9.142, 23.612], [2.874, 5.643, 23.613], [4.17, 0.387, 23.242], [8.541, 3.896, 19.589], [4.204, 9.357, 19.217], [3.144, 3.854, 19.529], [4.609, 7.232, 17.845], [6.813, 5.345, 16.021], [3.391, 6.133, 15.328], [5.841, 8.909, 18.075], [2.92, 7.389, 21.655], [1.79, 9.131, 20.042], [5.315, 5.636, 23.664], [1.586, 0.346, 17.979], [8.125, 5.64, 23.618], [9.481, 2.125, 19.265], [5.903, 2.212, 18.185], [0.39, 3.89, 21.853], [7.03, 9.048, 19.939], [0.391, 7.39, 21.852], [0.069, 9.139, 23.665], [9.421, 7.389, 23.245], [8.21, 5.818, 12.6], [9.572, 9.155, 19.876], [5.834, 5.624, 18.211], [7.095, 3.861, 18.14], [0.589, 5.771, 18.306], [4.169, 3.886, 23.243], [8.171, 0.389, 21.66], [9.316, 10.371, 17.646], [8.127, 2.141, 23.619], [8.172, 7.388, 21.66], [8.037, 3.617, 16.193], [1.838, 5.644, 19.995], [6.758, 2.139, 22.145], [1.837, 4.076, 17.998], [6.989, 2.14, 19.978], [7.196, 7.293, 17.94], [2.92, 0.389, 21.656], [5.642, 0.389, 21.852], [9.423, 0.387, 23.243], [0.392, 0.389, 21.848], [1.506, 5.64, 22.139], [3.215, 7.416, 19.49], [5.317, 2.138, 23.669], [6.758, 9.138, 22.142], [8.385, 0.315, 19.483], [5.644, 7.388, 21.851], [9.42, 3.888, 23.246], [8.126, 9.141, 23.617], [8.459, 7.405, 19.59], [2.918, 3.889, 21.658], [0.068, 5.639, 23.667], [1.396, 5.723, 13.162], [0.034, 6.812, 11.493], [9.492, 4.358, 17.603], [5.722, 4.164, 13.235], [4.522, 3.97, 17.646], [8.911, 6.536, 16.06], [0.428, 2.178, 17.441], [6.669, 5.763, 13.794], [8.003, 0.46, 16.139], [0.439, 9.128, 18.377], [2.936, 4.44, 16.24], [7.593, 7.538, 14.619], [9.78, 7.388, 17.94], [2.764, 8.631, 14.881], [0.477, 4.004, 14.091], [0.765, 5.932, 16.126], [6.781, 0.344, 18.095], [4.344, 5.562, 19.677], [6.64, 2.111, 16.243], [4.513, 7.939, 15.106]]}, "structure_after_r2SCAN": {"cell_angstrom": [10.5, 10.5, 29.0], "elements": "O O O O O O O O O Si O O Si Si O Si Si Si O O O O O O O Si O O O O O Si O O O O O O O O O O Si Si Si O Si O O O Si O O O Si Si O O Si Si Si O Si O Si Si O O Si O Si Si O Hf O O O O O O O Hf Hf O O O Hf Hf O Hf O O O Hf Hf O Hf O O O Hf O O O O O O Hf O O O O Hf O O Hf O Hf Hf O O O O Hf O Hf O O O O O Hf O Hf Hf O Hf Hf O Hf O Hf O O O O O O O Sm Sm Sc Sc Sc Sc O O O Sc O O O O Sc", "tags": "10010001001010111010110111011000110111100011001000000010111011111011000022212112122111212112221111111212121121222111112212211211122222122122212211111111111111111111", "positions_angstrom": [[2.193, 2.041, 10.495], [7.977, 2.748, 6.958], [0.426, 9.484, 7.54], [10.279, 7.916, 14.334], [2.584, 2.646, 5.83], [4.185, 0.449, 6.292], [9.515, 9.741, 5.354], [1.681, 5.784, 10.008], [2.039, 4.202, 7.857], [7.746, 1.691, 8.153], [0.212, 10.019, 12.148], [6.371, 1.012, 7.697], [2.588, 0.82, 9.522], [0.568, 9.525, 5.914], [3.432, 6.348, 11.601], [5.31, 5.085, 9.762], [1.756, 6.493, 11.518], [9.56, 9.828, 8.328], [6.526, 10.274, 10.328], [1.297, 8.131, 5.416], [8.51, 6.418, 10.044], [4.17, 0.572, 9.732], [8.597, 4.931, 5.716], [8.674, 8.447, 12.108], [7.498, 2.161, 9.687], [2.338, 1.952, 12.129], [0.085, 3.268, 6.328], [8.669, 10.079, 14.245], [5.806, 6.308, 10.744], [8.351, 9.051, 7.573], [9.152, 0.88, 8.158], [5.559, 10.349, 6.95], [0.992, 2.57, 12.718], [2.034, 8.159, 12.239], [2.138, 6.81, 7.592], [1.885, 9.948, 10.124], [9.545, 9.392, 9.87], [6.136, 1.908, 11.969], [2.589, 0.353, 12.485], [9.245, 4.48, 8.3], [2.243, 1.184, 7.983], [7.773, 6.522, 7.668], [9.07, 6.769, 11.484], [4.76, 7.231, 11.593], [9.147, 3.828, 6.792], [1.614, 5.299, 5.534], [5.13, 3.196, 12.144], [8.038, 7.598, 5.331], [1.598, 0.23, 5.581], [6.657, 4.666, 8.927], [1.607, 3.85, 6.338], [4.051, 5.562, 8.85], [10.165, 6.702, 6.696], [6.602, 9.758, 5.81], [7.093, 1.183, 10.914], [1.216, 6.734, 6.257], [5.362, 7.415, 13.11], [5.962, 9.403, 15.998], [5.108, 9.76, 9.743], [2.69, 1.112, 6.413], [8.849, 8.568, 13.842], [1.927, 3.231, 15.304], [9.337, 9.864, 11.38], [4.574, 8.622, 10.757], [1.748, 9.686, 11.744], [8.066, 5.465, 8.848], [4.906, 3.813, 10.662], [8.462, 0.67, 11.624], [8.619, 6.443, 6.295], [5.19, 9.317, 8.181], [2.451, 5.576, 8.605], [8.099, 9.102, 5.961], [6.07, 3.893, 21.558], [4.601, 7.394, 22.945], [3.305, 2.147, 23.32], [4.559, 1.926, 18.888], [5.747, 9.144, 23.371], [7.439, 5.665, 19.646], [9.338, 4.567, 14.567], [8.6, 3.895, 21.368], [3.674, 2.704, 12.668], [7.187, 5.644, 21.849], [1.936, 2.147, 21.845], [2.22, 2.212, 19.729], [10.04, 5.639, 19.552], [2.203, 7.417, 17.817], [1.938, 9.146, 21.843], [1.855, 7.169, 14.444], [0.499, 2.144, 23.372], [3.221, 0.407, 19.262], [9.541, 2.04, 15.736], [3.306, 9.148, 23.318], [3.304, 5.65, 23.319], [4.601, 0.394, 22.948], [8.907, 3.93, 19.291], [4.606, 9.342, 18.976], [3.516, 3.872, 19.215], [4.982, 7.272, 17.473], [7.012, 5.341, 15.8], [3.646, 6.19, 15.036], [6.236, 8.932, 17.847], [3.351, 7.396, 21.361], [2.189, 9.12, 19.751], [5.746, 5.643, 23.371], [2.046, 0.281, 17.677], [8.555, 5.646, 23.324], [9.858, 2.157, 19.019], [6.265, 2.196, 17.933], [0.82, 3.896, 21.559], [7.441, 9.057, 19.669], [0.822, 7.396, 21.558], [0.499, 9.145, 23.371], [9.852, 7.395, 22.951], [8.33, 5.877, 12.542], [9.98, 9.178, 19.6], [6.197, 5.632, 17.888], [7.423, 3.854, 17.868], [0.962, 5.772, 18.027], [4.6, 3.893, 22.949], [8.601, 0.395, 21.366], [9.757, 10.438, 17.375], [8.557, 2.147, 23.326], [8.602, 7.394, 21.366], [8.315, 3.598, 15.924], [2.23, 5.645, 19.708], [7.188, 2.146, 21.851], [2.205, 4.106, 17.705], [7.375, 2.154, 19.705], [7.576, 7.313, 17.664], [3.35, 0.396, 21.362], [6.073, 0.396, 21.559], [9.853, 0.394, 22.949], [0.822, 0.395, 21.555], [1.936, 5.647, 21.845], [3.596, 7.423, 19.188], [5.747, 2.144, 23.375], [7.189, 9.145, 21.848], [8.82, 0.345, 19.213], [6.075, 7.394, 21.558], [9.851, 3.895, 22.952], [8.556, 9.148, 23.324], [8.86, 7.423, 19.314], [3.348, 3.896, 21.364], [0.498, 5.646, 23.373], [1.513, 5.677, 12.995], [0.123, 6.942, 11.416], [9.793, 4.4, 17.327], [5.757, 4.222, 13.205], [4.852, 3.985, 17.383], [9.179, 6.524, 15.851], [0.812, 2.112, 17.124], [6.732, 5.858, 13.665], [8.28, 0.48, 15.919], [0.843, 9.131, 18.086], [3.287, 4.454, 15.921], [7.728, 7.621, 14.496], [10.177, 7.42, 17.705], [2.949, 8.709, 14.919], [0.689, 4.016, 13.934], [1.066, 5.932, 15.846], [7.211, 0.354, 17.855], [4.723, 5.607, 19.36], [6.912, 2.102, 15.987], [4.714, 8.046, 15.1]]}, "notes_on_the_results": {"known_limit": "Where our DFT code holds a lanthanide's 4f shell in the core, it uses pslibrary's PAW files with an added f projector. That projector was set by agreement with VASP, so a repeat in VASP isn't wholly independent. "}, "run_times": ["melt and quench of 2 cells with the learned potential PET-MAD, 64 runs (164 atoms): 2,531 to 5,647 s each on 4 vCPUs (AMD EPYC, Intel Xeon).", "r²SCAN relaxation in our DFT code, 128 runs (164 atoms): 131 to 772 s each on 16 vCPUs (AMD EPYC, Intel Xeon).", "HSE06 single point in our DFT code, 4 runs (164 atoms): 539 to 1,003 s each on 16 vCPUs (AMD EPYC, Intel Xeon)."]}